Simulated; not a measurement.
{"step": "Al(C2H5)3Cl* + ZrCl3* → Al(C2H5)2Cl* + Zr(C2H5)Cl3*", "face": "D0₂₃-ZrAl₃(110)", "about": "Part of a network of reactions for the thermal atomic layer deposition of ZrAl3 on itself. The slab was cut from the crystal at rev-vdW-DF2's lattice (a = 4.007, c = 17.296 Å), and is 8.6 Å thick, with its lowest 57% of atoms held and Al outermost. In rev-vdW-DF2 it had the lowest surface energy of 26 endings of 5 low-index faces that aren't polar, each in its smallest cell, at chemical potentials midway between those of the film's equilibria with its two neighbouring solids. In rev-vdW-DF2's tests of this slab with Cl, CO and an adatom, a finer k-mesh than the energies' moved an energy of adsorption by up to 0.03 eV (1.9%), a wider cell (where the site was the same) by 0.01 eV (0.7%), and more held layers by 0.05 eV (3.6%), where the percentages are of those energies' mean size. The film is taken to be this form of the crystal, though it may grow in another, or be amorphous.", "method": "Plane-wave PAW DFT in our DFT code. rev-vdW-DF2 made the structures and vibrations, from starts that learned potentials proposed, and r²SCAN+rVV10, optB88-vdW and RPBE are single points on those structures. optB88-vdW is close kin to rev-vdW-DF2, so their agreement shows little, and RPBE has no dispersion, so it binds large fragments too weakly. A star marks what is adsorbed. Each fragment is alone in its cell on a clean face, where a film that grows is crowded and rough. Energies are electronic, with no zero-point energy unless they say so. The slab is Al110Zr30, with its lowest 80 atoms held, in a cell of 2.45 nm² by 27.5 Å, with a dipole correction. Its k-mesh is 2×2 shifted for structures and 2×2 shifted for energies, which are extrapolated from a Gaussian smearing of 0.2 eV. Each energy had a search for lower electronic states. rev-vdW-DF2's also tested for a magnet, and the other methods have spin only where it found one. Wavenumbers are with the slab held still, so by the reduced mass the stretch of a bond to one of its atoms is too low, by up to about half where that atom is much the lighter. Reactants and products are each at their lowest found, and apart, from runs that aren't among those timed here. Atoms count as bonded within 1.22 times the sum of their covalent radii plus 0.1 Å, and hollows of different stacking aren't told apart.", "search": "The learned potential PET-MAD began 18 scans and 40 guesses with the bonds half made, and refined the lowest, which it also tried at 24 other places. Another learned potential climbed from 32 copies of the lowest tops. DFT tried 4 of the lowest paths, and a lower one may exist. Moves between sites and conformers are taken to be faster than the step. One calculator jumped between all these structures, which is the likely cause of any warning on its trajectory's energy.", "known_errors": ["Against 15 barriers of small molecules on Ru, Rh, Ir and NiAl, derived from measurements (three are those of functionals that match molecular beams, one of them RPBE), the mean absolute error was 0.41 eV (46% of the mean size) in rev-vdW-DF2, 0.50 (55%) in r²SCAN+rVV10, 0.35 (39%) in optB88-vdW and 0.16 (18%) in RPBE. On average rev-vdW-DF2 put the 7 from the gas 0.56 eV (77%) too low, the 5 splittings on the surface 0.29 eV (31%) too low and the 3 recombinations 0.28 eV (22%) too high. In rev-vdW-DF2, 29 differences between them of over 0.2 eV (0.87 on average) were 58% off, and 86% had the right sign. So rev-vdW-DF2 missed our pass mark (0.2 eV and 25%, with differences under 50% off and 85% right in sign). RPBE met it. Trends between faces are barely tested. No measured case had a halogen, a precursor or a large ligand, or was on Mo or a silicide.", "In all 26 whole reactions that were checked against tabulated enthalpies (of metal halides, carbonyls and RuO₄), all four methods put the way from the gaseous precursor to the film too far uphill, by a mean 1.6 to 1.9 eV a molecule (47% to 57% of the mean size). Their spread doesn't show this error, and how it's shared among the steps is unknown.", "A random 162 steps were searched again on PET-MAD alone, about three times as hard and from another seed. In rev-vdW-DF2 its top was over 0.1 eV lower (about 14% of a typical barrier) in 24, and that much higher in 11. Only 10 of the lower ones were converged saddles that lead to the products, and those were at most 0.5 eV lower.", "As a test of the program alone, VASP made r²SCAN+rVV10 single points on the same structures for 1099 steps of smaller fragments without spin. Its barriers differed from our DFT code's by a mean 0.004 eV (0.6% of their mean size), and by at most 0.03."], "outcome": "The top is a saddle that was converged on DFT's forces, with a negative curvature along its mode. DFT relaxations from its two sides gave the structures before and after it. Those could stop at 0.05 eV/Å, so either may be a shelf and no true minimum. It's the highest point of a path of several stages, not all of which DFT followed.", "top_above_the_reactants_eV": {"r²SCAN+rVV10": 0.3, "optB88-vdW": 0.27, "RPBE": 0.6}, "reaction_energy_eV": {"rev-vdW-DF2": -1.08, "r²SCAN+rVV10": -1.23, "optB88-vdW": -0.93, "RPBE": -0.53, "range": "0.70 eV, 74% of their mean size (0.30 eV without RPBE)", "signs": "agree"}, "rates": {"about": "By transition-state theory, at kT/h over the highest in free energy of the top and the two sides, with no tunnelling, diffusion or count of equivalent paths. Where two fragments meet, a constant is per site, and is to be multiplied by both coverages. The adsorbate's atoms vibrate harmonically on a rigid slab, with imaginary modes and those under 50 cm⁻¹ raised to that, which understates the entropy of what is loosely bound.", "°C": [200, 300, 400], "forward": {"rev-vdW-DF2_zero_point_change_to_the_top_eV": 0.0, "rev-vdW-DF2_prefactor_over_the_top_at_300_°C_per_s": "4.0e+11", "log10_rate_constant_per_s": {"rev-vdW-DF2": [8.2, 8.8, 9.2], "r²SCAN+rVV10": [8.4, 9.0, 9.4], "optB88-vdW": [8.7, 9.2, 9.6], "RPBE": [5.2, 6.3, 7.1], "range": [3.5, 2.9, 2.5], "range_without_RPBE": [0.5, 0.4, 0.4]}}, "backward": {"rev-vdW-DF2_zero_point_change_to_the_top_eV": -0.01, "rev-vdW-DF2_prefactor_over_the_top_at_300_°C_per_s": "9.1e+12", "log10_rate_constant_per_s": {"rev-vdW-DF2": [-1.8, 0.7, 2.6], "r²SCAN+rVV10": [-3.3, -0.4, 1.5], "optB88-vdW": [0.3, 2.5, 4.0], "RPBE": [1.0, 3.1, 4.6], "range": [4.3, 3.5, 3.1], "range_without_RPBE": [3.6, 2.9, 2.5]}}}, "in_rev-vdW-DF2": {"apart": {"Al(C2H5)3Cl*": "C to 1 Al; Cl to 1 Al", "ZrCl3*": "Zr to 4 Al and 1 Zr; Cl to 1 Al (×3)", "Al(C2H5)2Cl*": "Al to 4 Al and 1 Zr; C to 1 Al; Cl to 1 Al", "Zr(C2H5)Cl3*": "Zr to 4 Al and 1 Zr; C to 1 Al; Cl to 1 Al (×3)"}, "along_the_path": {"before": {"eV_against_the_top_on_the_structures_mesh": -0.12, "parting_Al1–C9_Å": 2.02, "forming_C9–Zr24_Å": 4.24, "bonded": "Cl to 1 Al (×4); Zr to 4 Al and 1 Zr"}, "top": {"eV_against_the_top_on_the_structures_mesh": 0.0, "parting_Al1–C9_Å": 2.06, "forming_C9–Zr24_Å": 3.24, "bonded": "Cl to 1 Al (×4); Zr to 4 Al and 1 Zr"}, "after": {"eV_against_the_top_on_the_structures_mesh": -0.15, "parting_Al1–C9_Å": 2.14, "forming_C9–Zr24_Å": 2.59, "bonded": "Cl to 1 Al (×4); Zr to 4 Al and 1 Zr"}}, "at_the_top": {"bonds_to_the_slab_Å": {"Cl23–Al(s)": [2.33], "Zr24–Al(s)": [2.96, 3.02, 3.2, 3.28], "Zr24–Zr(s)": [3.06], "Cl25–Al(s)": [2.39], "Cl26–Al(s)": [2.4], "Cl27–Al(s)": [2.37]}, "own_bonds_Å": {"Al1–C2": 2.0, "C2–C5": 1.54, "Al1–C9": 2.06, "C9–C12": 1.53, "Al1–C16": 1.99, "C16–C19": 1.54, "Al1–Cl23": 2.46, "Zr24–Cl25": 2.53, "Zr24–Cl26": 2.58, "Zr24–Cl27": 2.58}, "bader_charge_e": -1.77, "bader_charges_e": {"Al1": 2.25, "C2": -0.65, "C5": 0.02, "C9": -0.6, "C12": -0.04, "C16": -0.63, "C19": 0.04, "Cl23": -0.88, "Zr24": 1.44, "Cl25": -0.76, "Cl26": -0.77, "Cl27": -0.78}, "work_function_eV": {"clean": 4.21, "with_it": 4.47}, "d_band_centre_of_the_bonded_atoms_when_clean_eV": 1.24, "largest_move_of_a_slab_atom_Å": 0.19, "wavenumbers_cm-1": "56i 35 43 51 55 59 61 70 77 80 96 102 110 120 126 135 139 142 151 175 179 189 198 201 207 233 234 247 258 268 282 295 331 465 534 580 583 607 645 882 895 898 908 931 933 958 981 988 1096 1167 1169 1200 1208 1215 1344 1354 1360 1366 1390 1398 1411 1436 1447 1447 1459 1468 2681 2806 2880 2886 2897 2917 2920 2926 2934 2948 2963 2964 2967 2979 2992", "structure_Å": "Al1 0.00 0.00 3.47; C2 -1.31 -1.42 2.96; H3 -1.08 -2.27 3.62; H4 -1.13 -1.80 1.94; C5 -2.79 -1.03 3.10; H6 -3.48 -1.87 2.88; H7 -3.04 -0.69 4.13; H8 -3.07 -0.21 2.42; C9 -0.41 1.94 2.93; H10 -0.66 2.05 1.86; H11 0.48 2.56 3.12; C12 -1.58 2.38 3.83; H13 -2.52 1.85 3.59; H14 -1.79 3.48 3.82; H15 -1.37 2.19 4.90; C16 0.64 0.03 5.35; H17 -0.25 0.13 6.01; H18 1.05 -0.97 5.58; C19 1.67 1.11 5.70; H20 1.27 2.13 5.53; H21 2.57 1.02 5.07; H22 2.00 1.07 6.75; Cl23 2.08 -0.86 2.48; Zr24 -2.42 4.08 1.56; Cl25 -0.22 5.22 2.12; Cl26 -3.32 6.41 2.18; Cl27 -4.73 3.36 2.42; Al(s) 2.08 -1.23 0.18; Zr(s) -2.82 4.19 -1.47; Al(s) -5.09 3.13 0.09; Al(s) -2.76 1.59 -0.01; Al(s) -2.96 6.82 -0.15; Al(s) -0.37 5.36 -0.26"}}, "notes": ["Whatever has over nine atoms other than H is in a wider cell than the rest. Each energy is taken against its own cell's clean slab."], "run_times": ["a search for a fragment's poses with the learned potential PET-MAD (163 atoms): 1,689 s on 16 vCPUs (Intel Xeon).", "a search for a step's saddles with the learned potential PET-MAD (167 atoms): 4,213 s on 16 vCPUs (Intel Xeon).", "rev-vdW-DF2 search for a saddle and its ends in our DFT code, with the learned potential PET-MAD choosing the steps, 2 runs (167 atoms): 1,760 to 7,147 s each on 16 vCPUs (AMD EPYC, Intel Xeon).", "rev-vdW-DF2 relaxation of a slab in our DFT code (140 atoms): 65 s on 16 vCPUs (AMD EPYC).", "rev-vdW-DF2 single point on a slab in our DFT code, with a search for lower electronic states, 3 runs (140 to 167 atoms): 54 to 383 s each on 16 vCPUs (AMD EPYC).", "r²SCAN+rVV10 single point on a slab in our DFT code, with a search for lower electronic states, 2 runs (140 to 167 atoms): 173 to 318 s each on 16 vCPUs (AMD EPYC, Intel Xeon).", "optB88-vdW single point on a slab in our DFT code, with a search for lower electronic states, 2 runs (140 to 167 atoms): 87 to 124 s each on 16 vCPUs (Intel Xeon).", "RPBE single point on a slab in our DFT code, with a search for lower electronic states, 2 runs (140 to 167 atoms): 33 to 143 s each on 16 vCPUs (AMD EPYC, Intel Xeon).", "searches for saddles and their ends with a learned potential, and not DFT (167 atoms): 39 s on one shared H100.", "rev-vdW-DF2 force constants of an adsorbate by finite differences in our DFT code, 5 runs (167 atoms): 1,107 to 3,158 s each on 16 vCPUs (AMD EPYC, Intel Xeon)."]}